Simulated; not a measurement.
{"formula": "Mo4Mn2Al3C3", "space_group": "C2/c", "property": "electric field gradients and quadrupole couplings", "method": {"name": "r²SCAN", "program": "dft", "known_error": "In our tests on 74 crystals, none a known magnet or with a U, 83 quadrupole couplings lay typically 10% from the measured ones, but small ones can be far off, and in four salts with nearly degenerate d orbitals Fe's Mössbauer splittings were mostly 1.6 to 3 times too large."}, "notes": ["The gradients are for atoms at rest. Vzz is the tensor's principal value of largest size. A coupling is the size of eQVzz/h, for the isotope's tabulated quadrupole moment Q (Stone, IAEA, INDC(NDS)-0833, 2021). A site's number counts its element's sites in the structure's order.", "The gradients are those of the magnetic state, whose order, uneven filling of the orbitals or slight distortion can give a site a gradient or an asymmetry that the structure's symmetry forbids. Where it makes a site's atoms differ, the largest is given. An NQR line leaves out the hyperfine field of that order, which would split it.", "The remaining notes are on the crystal's structure and ground state.", "r²SCAN can give a metal moments that are too large, or that the real one lacks, and can choose the wrong order."], "caution": "Some of these results are doubtful; see the notes after them.", "structure": {"cell": {"a": 8.863, "b": 5.126, "c": 13.8, "beta": 102.4}, "sites": [["Mo", "8f", 0.1122, 0.0848, 0.088], ["Mo", "8f", 0.222, 0.0831, 0.412], ["Mn", "8f", 0.0545, 0.4155, 0.9097], ["Al", "4e", 0, 0.9189, 0.25], ["Al", "8f", 0.1671, 0.416, 0.25], ["C", "4c", 0.25, 0.25, 0], ["C", "8f", 0.0813, 0.2561, 0.4999]], "relaxed_in": "r²SCAN", "starting_structure": "a calculated one from the Open Quantum Materials Database"}, "values": {"sites": {"Mo1": {"Vzz_1e21_V_per_m2": -0.84, "asymmetry": 0.53, "isotope": "95Mo", "quadrupole_coupling_size_MHz": 0.447, "highest_NQR_line_MHz": 0.128}, "Mo2": {"Vzz_1e21_V_per_m2": -0.71, "asymmetry": 0.9, "isotope": "95Mo", "quadrupole_coupling_size_MHz": 0.377, "highest_NQR_line_MHz": 0.101}, "Mn": {"Vzz_1e21_V_per_m2": 1.57, "asymmetry": 0.14, "isotope": "55Mn", "quadrupole_coupling_size_MHz": 12.5, "highest_NQR_line_MHz": 3.74}, "Al1": {"Vzz_1e21_V_per_m2": -3.76, "asymmetry": 0.08, "Vzz_axis": "at 39° to its shortest bond (to Mn)", "isotope": "27Al", "quadrupole_coupling_size_MHz": 13.3, "highest_NQR_line_MHz": 4.0}, "Al2": {"Vzz_1e21_V_per_m2": -3.78, "asymmetry": 0.12, "Vzz_axis": "at 38° to its shortest bond (to Mn)", "isotope": "27Al", "quadrupole_coupling_size_MHz": 13.4, "highest_NQR_line_MHz": 4.01}, "C1": {"Vzz_1e21_V_per_m2": 1.28, "asymmetry": 0.19}, "C2": {"Vzz_1e21_V_per_m2": -0.79, "asymmetry": 0.01}}}, "ground_state": {"method": "r²SCAN", "program": "dft", "energy_above_hull_meV_per_atom": 83, "magnetic_order": "ferromagnetic"}, "notes_on_the_results": {"notes": ["By Löwdin's projections, Al1's p orbital along the axis of Vzz holds 0.97 electrons, and the two across it 0.67 each on average; Al2's p orbital along the axis of Vzz holds 0.97 electrons, and the two across it 0.67 each on average. These counts move charge from anions to cations, so they compare only between sites with like neighbours, and to about 0.03 electron. In our tests such counts followed large changes of a gradient, but not always those of about 10%.", "At Mo1, Mo2, Mn, C1 and C2, a coarser mesh of k-points may change the gradient by up to a quarter, or by 0.04 × 10²¹ V/m² where it is small.", "Where the asymmetry is near 1, Vzz's sign and axis say little."]}, "run_times": {"this_property": ["r²SCAN single point with electric field gradients, 2 runs (24 atoms, spin-polarised): 94 s (300 k-points) and 4.3 min (676 k-points) on 16 vCPUs (Intel Xeon).", "r²SCAN single point (24 atoms, 300 k-points, spin-polarised): 2.5 min on 16 vCPUs (Intel Xeon).", "Together these used 2.2 vCPU-hours."]}}